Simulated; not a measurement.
{"formula": "CsWO2F3", "space_group": "Imma", "property": "relaxed structure and formation energy", "method": {"name": "r²SCAN", "program": "dft", "known_error": "On oxides and halides in our tests, it missed measured formation enthalpies by 0.07 eV per atom and volumes by 1% on average. Its competing phases and elements may have used any of our builds. Put on one zero, their energies agreed within 0.13 meV per atom in nine of ten, but about one magnetic run in fifty ended in another state."}, "notes": ["The values with spin–orbit coupling rest on a further run, with no atom moved. All the others leave it out.", "The hull is built from a list of measured and predicted phases of these elements, in the same method. Most of those were relaxed by a learned potential and then loosely by DFT, which in a few left the potential's cell as it was.", "In our tests the cohesive energies of 22 transition metals missed by 0.4 eV per atom on average, and a compound carries its elements' errors in proportion.", "A label such as F1 counts that element's sites, in the structure's order.", "The formation energy is relative to bcc Cs, bcc W, O₂ molecules and F₂ molecules.", "Our list of phases has no other structure of this formula, so none was compared.", "In a wide-gap oxide of Ti, V, Nb, Ta, Mo or W, the gap in r²SCAN is typically 0 to 15% below the measured edge of absorption, by our tests.", "With spin–orbit coupling a gap in r²SCAN is usually too narrow, so it needn't be nearer the real one than the gap without."], "values": {"formation_energy_eV_per_atom": -2.813, "energy_above_hull_meV_per_atom": 4, "cohesive_energy_eV_per_atom": 5.24, "band_gap_eV": 4.58, "gap_is_direct": false, "least_direct_gap_eV": 4.6, "density_g_per_cm3": 5.19, "volume_Å3_per_atom": 18.54, "magnetic_order": "none", "formation_energy_with_spin_orbit_eV_per_atom": -2.803, "band_gap_with_spin_orbit_eV": 4.43, "least_direct_gap_with_spin_orbit_eV": 4.46, "dimensions_of_bonding": 3, "is_polar": false, "nearest_neighbours_Å": {"W–O": 1.72, "W–F": 1.9, "Cs–O": 3.05}, "neighbours": {"Cs": "6 O (2 at 3.05 and 4 at 3.63 Å) and 6 F (4 at 3.19 and 2 at 3.29 Å) [4 more F at 3.94 Å]", "W": "2 O at 1.72 Å (102° apart) and 4 F (2 at 1.90 and 2 at 2.16 Å) [WO₂F₄ octahedron, uneven bonds, angles 79 to 102°]", "O": "1 W at 1.72 Å and 3 Cs (1 at 3.05 and 2 at 3.63 Å)", "F1": "2 W at 2.16 Å (180° apart)", "F2": "1 W at 1.90 Å and 3 Cs (2 at 3.19 and 1 at 3.29 Å)"}, "lowest_mixture_of_other_formulas": [{"formula": "Cs2WO2F4", "space_group": "Cm", "share_of_atoms": 0.429, "formation_energy_eV_per_atom": -2.907, "structure_is_from": "our own calculations"}, {"formula": "CsWOF5", "space_group": "P1", "share_of_atoms": 0.381, "formation_energy_eV_per_atom": -2.967, "structure_is_from": "our own calculations"}, {"formula": "WO3", "space_group": "Pbcn", "share_of_atoms": 0.191, "formation_energy_eV_per_atom": -2.313, "structure_is_from": "the Materials Project"}], "energy_above_that_mixture_meV_per_atom": 4}, "structure": {"cell": {"a": 5.642, "b": 6.387, "c": 14.409}, "sites": [["Cs", "4e", 0, 0.25, 0.6235], ["W", "4e", 0, 0.25, 0.1365], ["O", "8i", 0.2364, 0.25, 0.0615], ["F", "4c", 0.25, 0.25, 0.25], ["F", "8h", 0, 0.0389, 0.8314]], "relaxed_in": "r²SCAN", "before_relaxation": {"source": "a calculated one from the Open Quantum Materials Database", "space_group": "Imma", "cell": {"a": 5.468, "b": 6.221, "c": 13.762}, "sites": [["Cs", "4e", 0, 0.25, 0.6332], ["W", "4e", 0, 0.25, 0.1288], ["O", "8i", 0.2475, 0.25, 0.05], ["F", "4c", 0.25, 0.25, 0.25], ["F", "8h", 0, 0.0489, 0.8378]]}}, "notes_on_the_results": {"notes": ["DFT reaches this structure both by itself and after a learned potential has taken the relaxation's first steps. No distortion of lower symmetry was looked for, except any that an order of spins or orbitals brings, so the crystal may be unstable against one.", "Through its 2 O and 4 F, W shares corners with 2 W (W–F–W 180°). That count leaves out Cs.", "The relaxed crystal is itself among the listed phases, one from OQMD.", "No moments survive from a start with parallel spins.", "The band gap is indirect, from the zone-boundary point k = (0, 0, 1) to the zone-boundary point k = (0, 0.5, 0.5). The least direct gap lies at the zone-boundary point k = (0, 0.5, 0.5). Here k is in the reciprocal axes of the conventional cell."]}, "run_times": {"relaxation_and_ground_state": ["The learned potential PET-MAD, first guess at the structure, which DFT may not use (14 atoms): 9 s on 4 vCPUs (Intel Xeon).", "r²SCAN single point, 4 runs (14 atoms): from 8 s (24 k-points) to 16 s (147 k-points) on 4 vCPUs (Intel Xeon), summing to 54 s.", "r²SCAN relaxation, 2 runs (14 atoms, 32 k-points, 6 steps): 24 to 25 s each on 4 vCPUs (Intel Xeon).", "r²SCAN single point with band energies (14 atoms, 32 k-points, bands at 62 k-points): 5 s on 16 vCPUs (AMD EPYC).", "r²SCAN single point with band energies, 2 runs (14 atoms, 32 k-points): 18 s (bands at 10 k-points) and 24 s (bands at 26 k-points) on 4 vCPUs (Intel Xeon).", "r²SCAN+SOC single point with band energies, 2 runs (14 atoms, 24 k-points): 6 s (bands at 11 k-points) and 10 s (with a search for the band edges over many further k-points) on 16 vCPUs (Intel Xeon).", "Together these used 16 vCPU-minutes."]}}